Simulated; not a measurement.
{"property": "hyperfine couplings of a paramagnetic defect, as ESR and ENDOR would see them", "host": "4H-SiC", "formula": "SiC", "defect": "F on a site of C next to Si on a site of C", "symbol": "F_C–Si_C", "charge": 0, "spin_S": "1/2", "lies_on": "the quasi-cubic site of C and the quasi-cubic site of C", "method": "Every coupling is calculated by DFT, and not measured, in the plane-wave PAW program VASP 6.6.1 (a patched build), with the tensors as in Szász, Hornos, Marsman and Gali (Phys. Rev. B 88, 075202). Each is under its method's name: the screened hybrid HSE06; DD-PBE0, an unscreened hybrid with a share of 1/ε∞ = 0.151 of exact exchange (with ε∞ from r²SCAN in our DFT code); the meta-GGA r²SCAN; or the GGA PBEsol. With less exact exchange a trapped carrier tends to spread further. The cell has 160 sites, on r²SCAN's lattice from our DFT code, with the Γ point alone, a cutoff of 400 eV and the PAW files C, F and Si_GW. The starting structure and the spin came from an earlier search over sites, shapes and spins, in r²SCAN and HSE06 in our DFT code. HSE06 relaxed it at that spin, aiming at forces under 0.05 eV/Å. Each method was then made self-consistent at that one structure and spin, from HSE06's orbitals. To show the one k-point's error, which is probably smaller in the hybrids, PBEsol was also run on a 2×2×2 Monkhorst–Pack mesh. The contact term includes VASP's perturbative term for the core's polarisation at C and F, which VASP finds with a GGA's potential in every method. It leaves out the frozen core's polarisation at Si. The calculation is scalar-relativistic, with no spin–orbit coupling, and so has no g shift and no orbital term. It has no vibrations either. Nuclear spins, moments and abundances are from EasySpin's table, after Stone (IAEA INDC(NDS)-0658 and 0650).", "lab_check": "For nuclei other than transition-metal guests' own, the method passed its check against 73 measured couplings of 45 centres: HSE06's median error in a coupling's size was 7%, with 65 within 30%. DD-PBE0's was 7%, r²SCAN's 10% and PBEsol's 19%. HSE06's median error in 16 measured quadrupole couplings' sizes was 8%, and 58 of 71 centres had the point group of their source's model. Signs weren't checked, and many of the measured values were read from abstracts or from others' tables. Another 8 measured centres have no finished calculation.", "known_error": "In tests in HSE06 on a few centres, the largest coupling of the atom with the most spin changed by up to 7% in a cell twice as large (5 centres, in SiC, AlN, Si₃N₄ and HfO₂), by up to 3% with a higher cutoff and finer grids (9 centres), and by under 1% when relaxed further (10). In the first two of those tests, weaker couplings changed by up to 11% and 6%. All of those were at the Γ point. For five more centres in smaller cells of InGaZnO₄, In₂O₃ and ZnO, three of them at a mean-value point, the higher cutoff and finer grids changed none by over 4%. In narrower gaps the spin reaches further, and the errors are larger: for Se⁺ in Si, in PBEsol, 512 sites on a mesh changed the nearest Si's coupling by about 20%, and a weaker one by over a factor of two. Each PAW file was tested on a few small radicals or free ions, against all-electron X2C in PySCF in the same functional, with the coupling's operator by our own code. Each isotope below has VASP's error in a for the worst test with s-like spin, and for the worst with pure p or d spin, whose a comes from polarisation alone, where there was such a test. Those errors are percentages of the all-electron HSE06 value, and a positive one lies on the side away from zero. With p or d spin, much of r²SCAN's and PBEsol's difference from HSE06 in a is this error in the core's treatment, so b and the atoms' spins compare the functionals more fairly. The field gradients weren't tested in that way. Quadrupole couplings of B, Zn, Ga, Ge and In may be somewhat off. Searching 61 defects again, with three times the random moves, found a lower state at 7 of their 183 stable charges (4%).", "definitions": "Couplings are for H = S·A·I, with the state's whole spin S, and include the sign of the isotope's magnetic moment. The isotropic part a is the contact term. The axial part b is half of the dipolar principal value of largest size, so an axial tensor has a + 2b along its axis and a − b across it. At g = 2, 28.0 MHz splits a line by 1 mT. Vzz is the electric field gradient's principal value of largest size, and η is |Vxx − Vyy|/|Vzz|. In the methods other than HSE06, b and Vzz are from the principal values whose axes lie nearest to HSE06's. An atom's spin is the net spin, in electrons, of all the space that is nearer to it than to any other atom, so a vacancy's is shared among its neighbours. The parts by angular momentum are those within its PAW sphere, which misses much of a diffuse orbital and can take in some of a neighbour's. Places are in Å from the defect's middle. They and the axes are in the Cartesian frame of the primitive cell below. A small v is a vacancy.", "structure_in_HSE06": {"in_words": "One F lies 0.85 Å from a 4-fold site of C, with 1 Si at 1.62 Å. One Si lies on a 4-fold site of C, with 4 Si at 2.17 to 2.21 Å. Those two atoms are 3.01 Å apart. Of the host's other atoms, these have drawn together: Si–Si from 3.08 to 2.45 Å.", "atoms_as_element_x_y_z_spin": ["F 0.53 1.35 -0.39 0.06", "Si -0.53 -1.35 0.39 0.01", "Si 0.79 1.14 -1.98 0.01", "Si -2.42 -0.55 1.09 0.00", "Si -0.69 -1.53 -1.78 0.00", "Si -0.85 2.06 1.16 0.41", "Si -0.66 -3.45 1.06 0.00", "Si 1.26 -0.35 1.21 0.06", "Si 2.41 1.82 1.14 0.04", "C 0.83 2.95 -2.28 0.00", "C -0.76 0.25 -2.34 0.00"]}, "spin_on_all_atoms_by_element": {"HSE06": {"C": 0.25, "F": 0.06, "Si": 0.68}, "DD-PBE0": {"C": 0.26, "F": 0.06, "Si": 0.68}, "r²SCAN": {"C": 0.26, "F": 0.06, "Si": 0.68}, "PBEsol": {"C": 0.29, "F": 0.05, "Si": 0.66}, "PBEsol on the mesh": {"C": 0.28, "F": 0.05, "Si": 0.67}}, "isotopes": {"¹⁹F": {"I": "1/2", "γ/2π_MHz/T": 40.078, "natural_abundance_percent": 100.0, "tests_on_radicals": {"with s-like spin": {"all_electron_a_in_HSE06_MHz": 999, "VASP's_error_percent": {"HSE06": -1, "r²SCAN": 7, "PBEsol": 0}}, "with pure p spin": {"all_electron_a_in_HSE06_MHz": 153, "VASP's_error_percent": {"HSE06": 32, "r²SCAN": 205, "PBEsol": 59}}, "VASP's_error_in_b_in_HSE06_percent": 1}}, "²⁹Si": {"I": "1/2", "γ/2π_MHz/T": -8.465, "natural_abundance_percent": 4.6832, "tests_on_radicals": {"with s-like spin": {"all_electron_a_in_HSE06_MHz": -416, "VASP's_error_percent": {"HSE06": 1, "r²SCAN": -5, "PBEsol": 2}}, "with pure p spin": {"all_electron_a_in_HSE06_MHz": -145, "VASP's_error_percent": {"HSE06": 3, "r²SCAN": -15, "PBEsol": 8}}, "VASP's_error_in_b_in_HSE06_percent": -1}}, "¹³C": {"I": "1/2", "γ/2π_MHz/T": 10.708, "natural_abundance_percent": 1.07, "tests_on_radicals": {"with s-like spin": {"all_electron_a_in_HSE06_MHz": 288, "VASP's_error_percent": {"HSE06": 1, "r²SCAN": 9, "PBEsol": 5}}, "with pure p spin": {"all_electron_a_in_HSE06_MHz": 83.2, "VASP's_error_percent": {"HSE06": 5, "r²SCAN": 40, "PBEsol": 19}}, "VASP's_error_in_b_in_HSE06_percent": 3}}}, "about_the_shells": "No symmetry was imposed on the runs. The approximate point group has those of the crystal's operations that keep the nearby atoms within 0.07 Å (0.2 Å in a flexible network, if its bonds match), and the main spins and their couplings within 15%, in HSE06 or on a mesh if one was run. Spins and tensors are averaged over it, since the supercell and its k-point often have less symmetry than the defect. Where they split like nuclei by more than that, the group found is too low. A shell is the nuclei of one element that lie about as far from the defect's middle and whose principal values match within about 5% of the largest, by symmetry or by chance. Its values are their mean, and its place, neighbours and axis are those of one of them. Only the defect's own atoms, those with the most spin and the most strongly coupled are given, and none that lies nearly as close to the defect's image in the next cell. The values are for one frozen structure, whose spin can be gathered on fewer atoms than ESR finds. A real centre that hops or tunnels between like distortions shows their average, and one on another of the host's sites may differ.", "approximate_point_group": "C1", "shells": [{"nucleus": "¹⁹F", "count": 1, "role": "the defect's own", "place_Å": "0.53 1.35 -0.39", "from_the_nearest_atom_with_the_most_spin_Å": 2.19, "neighbours": "1 Si at 1.62 Å", "spin_on_each_atom": {"HSE06": 0.063, "DD-PBE0": 0.061, "r²SCAN": 0.061, "PBEsol": 0.054, "PBEsol on the mesh": 0.054}, "spin_in_its_sphere_in_HSE06": {"s": 0.005, "p": 0.019}, "isotropic_a_MHz": {"HSE06": 546, "DD-PBE0": 517, "r²SCAN": 581, "PBEsol": 422, "PBEsol on the mesh": 447}, "core's_part_of_a_in_HSE06_MHz": -22.4, "axial_b_MHz": {"HSE06": 49.6, "DD-PBE0": 47.2, "r²SCAN": 49.3, "PBEsol": 39.7, "PBEsol on the mesh": 40.4}, "principal_values_in_HSE06_MHz": [645, 498, 494], "axis_of_b_in_HSE06": "-0.60 0.34 0.72"}, {"nucleus": "²⁹Si", "count": 1, "role": "the defect's own", "place_Å": "-0.53 -1.35 0.39", "from_the_nearest_atom_with_the_most_spin_Å": 3.51, "neighbours": "4 Si at 2.17 to 2.21 Å", "spin_on_each_atom": {"HSE06": 0.015, "DD-PBE0": 0.015, "r²SCAN": 0.015, "PBEsol": 0.016, "PBEsol on the mesh": 0.016}, "spin_in_its_sphere_in_HSE06": {"s": 0.001, "p": 0.006}, "isotropic_a_MHz": {"HSE06": -12.6, "DD-PBE0": -12.6, "r²SCAN": -14.9, "PBEsol": -12.7, "PBEsol on the mesh": -12.6}, "axial_b_MHz": {"HSE06": -2.05, "DD-PBE0": -2.1, "r²SCAN": -2.08, "PBEsol": -2.15, "PBEsol on the mesh": -2.1}, "principal_values_in_HSE06_MHz": [-16.7, -10.8, -10.4], "axis_of_b_in_HSE06": "0.89 0.30 0.35"}, {"nucleus": "²⁹Si", "count": 1, "role": "the one with the most spin in HSE06", "place_Å": "-0.85 2.06 1.16", "neighbours": "3 C at 1.86 to 1.88 Å", "spin_on_each_atom": {"HSE06": 0.414, "DD-PBE0": 0.397, "r²SCAN": 0.418, "PBEsol": 0.338, "PBEsol on the mesh": 0.331}, "spin_in_its_sphere_in_HSE06": {"s": 0.047, "p": 0.168, "d": 0.004}, "isotropic_a_MHz": {"HSE06": -419, "DD-PBE0": -390, "r²SCAN": -460, "PBEsol": -321, "PBEsol on the mesh": -316}, "axial_b_MHz": {"HSE06": -55.8, "DD-PBE0": -53.8, "r²SCAN": -55.6, "PBEsol": -46.5, "PBEsol on the mesh": -45.0}, "principal_values_in_HSE06_MHz": [-530, -365, -361], "axis_of_b_in_HSE06": "0.82 -0.51 -0.24"}, {"nucleus": "²⁹Si", "count": 1, "place_Å": "1.26 -0.35 1.21", "from_the_nearest_atom_with_the_most_spin_Å": 3.21, "neighbours": "2 C at 1.88 to 1.91 Å and 2 Si at 2.21 to 2.45 Å", "spin_on_each_atom": {"HSE06": 0.063, "DD-PBE0": 0.064, "r²SCAN": 0.062, "PBEsol": 0.067, "PBEsol on the mesh": 0.068}, "spin_in_its_sphere_in_HSE06": {"s": 0.007, "p": 0.003, "d": 0.014}, "isotropic_a_MHz": {"HSE06": -64.4, "DD-PBE0": -65.3, "r²SCAN": -65.6, "PBEsol": -68.9, "PBEsol on the mesh": -90.8}, "axial_b_MHz": {"HSE06": -3.73, "DD-PBE0": -3.59, "r²SCAN": -4.33, "PBEsol": -3.25, "PBEsol on the mesh": -3.05}, "principal_values_in_HSE06_MHz": [-71.9, -63.0, -58.4], "axis_of_b_in_HSE06": "0.66 0.72 -0.22"}, {"nucleus": "¹³C", "count": 1, "place_Å": "-0.75 2.02 3.02", "from_the_nearest_atom_with_the_most_spin_Å": 1.86, "neighbours": "4 Si at 1.86 to 1.91 Å", "spin_on_each_atom": {"HSE06": 0.064, "DD-PBE0": 0.062, "r²SCAN": 0.06, "PBEsol": 0.059, "PBEsol on the mesh": 0.059}, "spin_in_its_sphere_in_HSE06": {"s": 0.006, "p": 0.018}, "isotropic_a_MHz": {"HSE06": 42.2, "DD-PBE0": 40.7, "r²SCAN": 48.6, "PBEsol": 38.1, "PBEsol on the mesh": 32.4}, "core's_part_of_a_in_HSE06_MHz": -3.03, "axial_b_MHz": {"HSE06": 4.42, "DD-PBE0": 4.3, "r²SCAN": 4.44, "PBEsol": 3.81, "PBEsol on the mesh": 4.24}, "principal_values_in_HSE06_MHz": [51.0, 38.5, 36.9], "axis_of_b_in_HSE06": "-0.51 0.30 0.81"}, {"nucleus": "¹³C", "count": 1, "place_Å": "2.48 -1.56 0.38", "from_the_nearest_atom_with_the_most_spin_Å": 4.98, "neighbours": "4 Si at 1.86 to 1.91 Å", "spin_on_each_atom": {"HSE06": 0.044, "DD-PBE0": 0.044, "r²SCAN": 0.048, "PBEsol": 0.045, "PBEsol on the mesh": 0.042}, "spin_in_its_sphere_in_HSE06": {"s": 0.005, "p": 0.026}, "isotropic_a_MHz": {"PBEsol": 29.4, "PBEsol on the mesh": 48.7}, "core's_part_of_a_in_HSE06_MHz": -4.9, "axial_b_MHz": {"HSE06": 4.76, "DD-PBE0": 4.84, "r²SCAN": 5.09, "PBEsol": 4.86, "PBEsol on the mesh": 3.69}, "principal_values_in_HSE06_MHz": [41.1, 26.9, 26.8], "axis_of_b_in_HSE06": "0.68 -0.66 -0.31"}, {"nucleus": "¹³C", "count": 1, "place_Å": "3.98 1.08 0.37", "from_the_nearest_atom_with_the_most_spin_Å": 4.98, "neighbours": "4 Si at 1.86 to 1.89 Å", "spin_on_each_atom": {"HSE06": 0.021, "DD-PBE0": 0.022, "r²SCAN": 0.023, "PBEsol": 0.023, "PBEsol on the mesh": 0.021}, "spin_in_its_sphere_in_HSE06": {"s": 0.004, "p": 0.01}, "isotropic_a_MHz": {"HSE06": 25.1, "DD-PBE0": 25.6, "r²SCAN": 28.0, "PBEsol": 27.6, "PBEsol on the mesh": 24.4}, "core's_part_of_a_in_HSE06_MHz": -1.54, "axial_b_MHz": {"HSE06": 1.94, "DD-PBE0": 1.97, "r²SCAN": 2.1, "PBEsol": 2.03, "PBEsol on the mesh": 1.89}, "principal_values_in_HSE06_MHz": [29.0, 23.3, 23.1], "axis_of_b_in_HSE06": "0.95 -0.10 -0.30"}, {"nucleus": "²⁹Si", "count": 1, "place_Å": "-3.82 2.03 1.00", "from_the_nearest_atom_with_the_most_spin_Å": 2.97, "neighbours": "4 C at 1.85 to 1.90 Å", "spin_on_each_atom": {"HSE06": 0.016, "DD-PBE0": 0.017, "r²SCAN": 0.015, "PBEsol": 0.017, "PBEsol on the mesh": 0.018}, "spin_in_its_sphere_in_HSE06": {"s": 0.003, "p": 0.002, "d": 0.004}, "isotropic_a_MHz": {"HSE06": -24.5, "DD-PBE0": -24.5, "r²SCAN": -24.5, "PBEsol": -24.1, "PBEsol on the mesh": -26.6}, "axial_b_MHz": {"HSE06": -1.06, "DD-PBE0": -1.01, "r²SCAN": -1.11, "PBEsol": -0.84, "PBEsol on the mesh": -0.86}, "principal_values_in_HSE06_MHz": [-26.6, -23.7, -23.1], "axis_of_b_in_HSE06": "-0.45 0.69 0.57"}], "agreement_between_methods": {"about": "Each is against HSE06. The overlap is 1 − Σ|s − s′|/Σ(|s| + |s′|) over all atoms, and is 1 where their spins are the same. The counts and the mean are over the shells above that have a principal value of 5 MHz or more in HSE06, and the mean is of the changes' sizes, in the principal value whose axis lies nearest to that of HSE06's largest.", "DD-PBE0": {"overlap_of_the_atoms'_spins": 0.98, "shells_with_the_same_sign_of_a": "8 of 8", "same_strongest_shell": true, "mean_change_in_the_largest_principal_value_percent": 2}, "r²SCAN": {"overlap_of_the_atoms'_spins": 0.98, "shells_with_the_same_sign_of_a": "8 of 8", "same_strongest_shell": true, "mean_change_in_the_largest_principal_value_percent": 9}, "PBEsol": {"overlap_of_the_atoms'_spins": 0.91, "shells_with_the_same_sign_of_a": "8 of 8", "same_strongest_shell": true, "mean_change_in_the_largest_principal_value_percent": 10}}, "host_crystal": {"space_group": "P6_3mc", "primitive_cell_Å": ["3.0779 0.0000 0.0000", "-1.5390 2.6655 0.0000", "0.0000 0.0000 10.0772"], "supercell_matrix": [[0, 4, 0], [2, -1, -1], [-5, -2, 0]], "nearest_image_Å": 12.3}, "run_times": ["a rough start in PBEsol or PBEsol+U, an HSE06 relaxation, and the couplings in HSE06 and then in the three other methods, and in PBEsol on a mesh, in VASP (160 atoms): 2,634 s on 16 vCPUs (Intel Xeon)."]}